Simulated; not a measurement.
{"formula": "CaFe2O4", "space_group": "Pnma", "property": "band gap", "method": {"name": "HSE06, without phonons or spin–orbit coupling", "program": "dft", "known_error": "In our tests on 44 magnetic insulators of 3d metals, HSE06 missed the measured gap, mostly an edge of absorption, by 0.7 eV on average, and was usually too wide."}, "notes": ["The least direct gap is taken within one spin.", "HSE06's band edges were sought on its k-mesh, at points where the ground state's bands lie at or near their edges, and where its own levels pointed to a narrower gap. So a place that symmetry doesn't fix is usually taken from those bands, and is only rough.", "Excitations within a partly filled d shell can absorb light far below this gap.", "Coordinates of k are in the reciprocal axes of the conventional cell.", "The remaining notes are on the crystal's structure and ground state.", "r²SCAN+U can choose the wrong magnetic order, or give one to a crystal that really has none."], "values": {"band_gap_eV": 2.78, "gap_type": "indirect, but nearly direct", "valence_top_at": "near k = (0, 0, 0.44)", "conduction_bottom_at": "near k = (0.34, 0, 0)", "least_direct_gap_eV": 2.8, "least_direct_gap_at": "near k = (0, 0, 0.39)", "sizes_of_the_largest_moments_within_atomic_spheres_μB": {"Fe": 4.02, "O": 0.29}}, "measured": ["Measured: band gap 1.9 eV (orthorhombic).", "Measured: band gap 1.92 eV (powder, diffuse reflectance).", "Measured: band gap 1.9 eV (p-type).", "Measured: ordered moment 4 μB (for Fe, 4.2 K)."], "structure": {"cell": {"a": 9.228, "b": 3.021, "c": 10.714}, "sites": [["Ca", "4c", 0.2437, 0.25, 0.1545], ["Fe", "4c", 0.0664, 0.25, 0.3877], ["Fe", "4c", 0.082, 0.25, 0.895], ["O", "4c", 0.0822, 0.25, 0.5737], ["O", "4c", 0.2927, 0.25, 0.8367], ["O", "4c", 0.3803, 0.25, 0.5244], ["O", "4c", 0.4759, 0.25, 0.2825]], "relaxed_in": "r²SCAN+U (U = 2.5 eV on Fe)", "starting_structure": "a calculated one from the Materials Project"}, "ground_state": {"method": "r²SCAN+U", "program": "dft", "energy_above_hull_meV_per_atom": 0, "band_gap_eV": 1.89, "magnetic_order": "ferrimagnetic"}, "notes_on_the_results": {"notes": ["Both edges belong to the spin of the negative moments.", "The remaining notes are on the crystal's structure and ground state.", "Its opposed Fe moments are equal, as in an antiferromagnet, and it counts as ferrimagnetic only because no symmetry relates their sites."]}, "run_times": {"this_property": ["HSE06 single point with band energies (28 atoms, 24 k-points, bands at 7 k-points, spin-polarised): 87 s on 16 vCPUs (AMD EPYC)."]}}